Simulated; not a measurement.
{"formula": "RbTaTeO6", "space_group": "P-31c", "property": "Bader charges", "method": {"name": "r²SCAN, with Bader's analysis of the density", "program": "our DFT code", "known_error": "In our tests on over 100 crystals, our DFT code's and VASP's mean charges of an element differed by 0.01 e in the median, and by about 0.3 e at most, in perchlorates, where our DFT code's match a calculation with all the electrons."}, "notes": ["A Bader charge is not an oxidation state: in a salt it's usually smaller, and in an alloy it also counts how the atoms share the space.", "Our own script averages the atoms' charges, and gives any maximum of the density on a bond between two like atoms of a non-metal or metalloid to those atoms.", "The values leave out spin–orbit coupling.", "The remaining notes are on the crystal's structure and ground state.", "The gap in r²SCAN is typically 20 to 30% too narrow, by our tests."], "values": {"mean_charges_e": {"Rb": 0.91, "Ta": 3.01, "Te": 3.42, "O": -1.22}, "mean_basin_volumes_Å3": {"Rb": 27.4, "Ta": 9.3, "Te": 8.7, "O": 16.6}}, "structure": {"cell": {"a": 5.308, "c": 12.531}, "sites": [["Rb", "2b", 0, 0, 0], ["Ta", "2c", "1/3", "2/3", 0.25], ["Te", "2d", "2/3", "1/3", 0.25], ["O", "12i", 0.0087, 0.3978, 0.6626]], "relaxed_in": "r²SCAN", "starting_structure": "a calculated one from the Alexandria database"}, "ground_state": {"method": "r²SCAN", "program": "our DFT code", "energy_above_hull_meV_per_atom": 87, "magnetic_order": "none"}, "notes_on_the_results": {"notes": ["The basins leave out 5% of the cell, where the density is under 0.001 electrons per bohr³.", "The remaining notes are on the crystal's structure and ground state.", "The crystal lies 87 meV per atom above another structure of this formula, one built by analogy with a form of RbTaWO₆, in space group Imma."]}, "run_times": {"this_property": ["Our DFT code, r²SCAN single point with Bader charges (18 atoms, 147 k-points): 32 s on 4 vCPUs (Intel Xeon)."]}}